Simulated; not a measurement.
{"series": "Fluorite oxides with 2 Gd on cation sites and 1 anion vacancy, in a cell of 32 formula units, as a (111) film at +1% strain", "what_changes": "the host", "about": "These values are gathered from the members' own records, and the series may have further members that aren't given here. A pair of members is compared in the methods that have both. The methods disagree on it if two put it in opposite orders, each by more than any stated margin, and it's otherwise too close to tell if one is within that margin. Signs are counted likewise. A percentage is null where the mean size is within the margin. Agreement between methods doesn't show that they're right.", "quantities": [{"quantity": "the monoclinic (P2₁/c) phase's energy over that of the polar phase in the film's named orientation, in meV per formula unit"}, {"quantity": "the tetragonal (P4₂/nmc) phase's energy over that of the polar phase in the film's named orientation, in meV per formula unit"}, {"quantity": "the best-oriented polar phase's energy over that of the polar phase in the film's named orientation, in meV per formula unit"}, {"quantity": "the polar phase's gap, in eV", "methods_and_checks": ["DFT, from structures that the learned potential PET-MAD proposed. Each semilocal functional has its own relaxations, and any other method is a single point on those of r²SCAN+rVV10. A film is a bulk cell, strained from its own composition's stress-free polar phase. The gap counts a defect's level. The nearest checks against measurements follow. The HSE06 gap, against a film of Hf0.5Zr0.5O2: 6% too high on 1 value (mark 10%). This met our marks."], "members": [{"member": "Hf0.5Zr0.5O2", "r²SCAN+rVV10": 3.79, "r²SCAN": 3.85, "PBEsol": 3.39, "LDA": 3.36, "HSE06": 4.89}, {"member": "HfO2", "r²SCAN+rVV10": 3.84, "r²SCAN": 3.92, "PBEsol": 3.43, "LDA": 3.4, "HSE06": 4.95}, {"member": "ZrO2", "r²SCAN+rVV10": 3.96, "r²SCAN": 3.99, "PBEsol": 3.51, "LDA": 3.53, "HSE06": 5.05}], "agreement": {"margin": 0.03, "all methods": {"on_each_member's_sign": {"agree": 3, "disagree": 0}, "on_each_pair's_order": {"agree": 3, "disagree": 0}}, "r²SCAN against r²SCAN+rVV10": {"on_each_member's_sign": {"agree": 3, "disagree": 0}, "on_each_pair's_order": {"agree": 3, "disagree": 0}, "mean_difference": 0.0567, "mean_absolute_difference_as_percent_of_the_mean_size": 1.5, "mean_absolute_difference_in_changes_between_members_as_percent_of_their_mean_size": 29.4}, "PBEsol against r²SCAN+rVV10": {"on_each_member's_sign": {"agree": 3, "disagree": 0}, "on_each_pair's_order": {"agree": 3, "disagree": 0}, "mean_difference": -0.42, "mean_absolute_difference_as_percent_of_the_mean_size": 10.9, "mean_absolute_difference_in_changes_between_members_as_percent_of_their_mean_size": 29.4}, "LDA against r²SCAN+rVV10": {"on_each_member's_sign": {"agree": 3, "disagree": 0}, "on_each_pair's_order": {"agree": 3, "disagree": 0}, "mean_difference": -0.433, "mean_absolute_difference_as_percent_of_the_mean_size": 11.2, "mean_absolute_difference_in_changes_between_members_as_percent_of_their_mean_size": 5.9}, "HSE06 against r²SCAN+rVV10": {"on_each_member's_sign": {"agree": 3, "disagree": 0}, "on_each_pair's_order": {"agree": 3, "disagree": 0}, "mean_difference": 1.1, "mean_absolute_difference_as_percent_of_the_mean_size": 28.5, "mean_absolute_difference_in_changes_between_members_as_percent_of_their_mean_size": 11.8}}}, {"quantity": "the barrier to uniform reversal by the tetragonal structure, in meV per formula unit"}, {"quantity": "the barrier to uniform reversal across the cation planes, in meV per formula unit"}, {"quantity": "the barrier on the lowest free path found, in meV per formula unit"}, {"quantity": "the polarisation that reverses by the tetragonal structure, in μC/cm²", "methods_and_checks": ["DFT, from structures that the learned potential PET-MAD proposed. Each semilocal functional has its own relaxations, and any other method is a single point on those of r²SCAN+rVV10. A film is a bulk cell, strained from its own composition's stress-free polar phase. The nearest checks against measurements follow, for r²SCAN+rVV10. The polarisation by the tetragonal route, against spontaneous ones inferred from Y-doped HfO2 films: 12% off on 3 values (mark 20%). This met our marks. That polarisation, against √3 times the remanent one of (111) HfO2 films with Ce, Y or Zr: 2.1 times as large on 5 values (mark 20%); the changes are 46% off; 2 of 2 go the right way. This missed our marks. A remanent value counts only the part of a film that is polar and switches."], "members": [{"member": "Hf0.5Zr0.5O2", "r²SCAN+rVV10": 46.5, "r²SCAN": 44.5, "PBEsol": 47.0, "LDA": 49.0}, {"member": "HfO2", "r²SCAN+rVV10": 46.9, "r²SCAN": 44.9, "PBEsol": 47.2, "LDA": 49.5}, {"member": "ZrO2", "r²SCAN+rVV10": 45.2, "r²SCAN": 43.6, "PBEsol": 46.3, "LDA": 47.5}], "agreement": {"margin": 0.3, "all methods": {"on_each_member's_sign": {"agree": 3, "disagree": 0}, "on_each_pair's_order": {"agree": 2, "disagree": 0, "too_close_to_tell": 1}}, "r²SCAN against r²SCAN+rVV10": {"on_each_member's_sign": {"agree": 3, "disagree": 0}, "on_each_pair's_order": {"agree": 3, "disagree": 0}, "mean_difference": -1.87, "mean_absolute_difference_as_percent_of_the_mean_size": 4.0, "mean_absolute_difference_in_changes_between_members_as_percent_of_their_mean_size": 23.5}, "PBEsol against r²SCAN+rVV10": {"on_each_member's_sign": {"agree": 3, "disagree": 0}, "on_each_pair's_order": {"agree": 2, "disagree": 0, "too_close_to_tell": 1}, "mean_difference": 0.633, "mean_absolute_difference_as_percent_of_the_mean_size": 1.4, "mean_absolute_difference_in_changes_between_members_as_percent_of_their_mean_size": 47.1}, "LDA against r²SCAN+rVV10": {"on_each_member's_sign": {"agree": 3, "disagree": 0}, "on_each_pair's_order": {"agree": 3, "disagree": 0}, "mean_difference": 2.47, "mean_absolute_difference_as_percent_of_the_mean_size": 5.3, "mean_absolute_difference_in_changes_between_members_as_percent_of_their_mean_size": 17.6}}}, {"quantity": "the polarisation that reverses across the cation planes, in μC/cm²", "methods_and_checks": ["DFT, from structures that the learned potential PET-MAD proposed. Each semilocal functional has its own relaxations, and any other method is a single point on those of r²SCAN+rVV10. A film is a bulk cell, strained from its own composition's stress-free polar phase. The nearest checks against measurements follow, for r²SCAN+rVV10. The polarisation by the tetragonal route, against spontaneous ones inferred from Y-doped HfO2 films: 12% off on 3 values (mark 20%). This met our marks. That polarisation, against √3 times the remanent one of (111) HfO2 films with Ce, Y or Zr: 2.1 times as large on 5 values (mark 20%); the changes are 46% off; 2 of 2 go the right way. This missed our marks. A remanent value counts only the part of a film that is polar and switches."], "members": [{"member": "Hf0.5Zr0.5O2", "r²SCAN+rVV10": 67.4, "r²SCAN": 68.9, "PBEsol": 67.4, "LDA": 67.4}, {"member": "HfO2", "r²SCAN+rVV10": 68.2, "r²SCAN": 69.6, "PBEsol": 68.1, "LDA": 67.9}, {"member": "ZrO2", "r²SCAN+rVV10": 68.9, "r²SCAN": 70.0, "PBEsol": 68.6, "LDA": 69.3}], "agreement": {"margin": 0.3, "all methods": {"on_each_member's_sign": {"agree": 3, "disagree": 0}, "on_each_pair's_order": {"agree": 3, "disagree": 0}}, "r²SCAN against r²SCAN+rVV10": {"on_each_member's_sign": {"agree": 3, "disagree": 0}, "on_each_pair's_order": {"agree": 3, "disagree": 0}, "mean_difference": 1.33, "mean_absolute_difference_as_percent_of_the_mean_size": 2.0, "mean_absolute_difference_in_changes_between_members_as_percent_of_their_mean_size": 26.7}, "PBEsol against r²SCAN+rVV10": {"on_each_member's_sign": {"agree": 3, "disagree": 0}, "on_each_pair's_order": {"agree": 3, "disagree": 0}, "mean_difference": -0.133, "mean_absolute_difference_as_percent_of_the_mean_size": 0.2, "mean_absolute_difference_in_changes_between_members_as_percent_of_their_mean_size": 20.0}, "LDA against r²SCAN+rVV10": {"on_each_member's_sign": {"agree": 3, "disagree": 0}, "on_each_pair's_order": {"agree": 3, "disagree": 0}, "mean_difference": 0.0333, "mean_absolute_difference_as_percent_of_the_mean_size": 0.3, "mean_absolute_difference_in_changes_between_members_as_percent_of_their_mean_size": 46.7}}}]}